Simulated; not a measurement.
{"formula": "CsReO2Cl4", "space_group": "P2_1/c", "property": "refractive index and optical absorption", "method": {"name": "r²SCAN by independent particles, moved to HSE06's gap, without excitons, local fields, phonons or spin–orbit coupling", "program": "dft", "known_error": "In our tests on 54 crystals with direct gaps over 1.2 eV, it missed the refractive index measured below the gap by 3% on average, while Abbe numbers were about a quarter too high, and absorption near the edge was often only half the measured."}, "notes": ["If p, d or f levels of Re form a band edge, spin–orbit coupling mixes them, which can brighten a weak or forbidden transition, though not one that parity forbids.", "The onsets share the error of HSE06's gap. In our tests on 25 oxides of early transition metals to which it gave 2 to 4 eV, HSE06 missed the measured gap, mostly an edge of absorption, by 0.4 eV on average, and was usually too wide.", "The remaining notes are on the crystal's structure and ground state.", "The gap of a halide in r²SCAN is typically 25 to 35% too narrow, by our tests."], "caution": "Some of these results are doubtful; see the notes after them.", "values": {"refractive_index_at_long_wavelengths": 1.94, "electronic_permittivity": 3.77, "refractive_index_at_589_nm": 2.07, "refractive_index_at_589_nm_by_polarisation": {"along b": 2.02, "along a": 2.07, "along c": 2.11}, "birefringence_at_long_wavelengths": 0.073, "birefringence_at_589_nm": 0.089, "abbe_number": null, "onset_of_direct_absorption_at_1_per_μm_eV": 2.67, "onset_above_band_gap_eV": 0.01, "onset_of_direct_absorption_at_10_per_μm_eV": 2.77, "direct_absorption_at_589_nm_per_μm": 0, "efficiency_of_an_ideal_solar_cell_0.5_μm_thick_by_direct_absorption_percent": 9.4}, "structure": {"cell": {"a": 6.742, "b": 10.519, "c": 11.924, "beta": 90.5}, "sites": [["Cs", "4e", 0.1854, 0.1132, 0.1501], ["Re", "4e", 0.3169, 0.6898, 0.053], ["O", "4e", 0.2749, 0.5704, 0.145], ["O", "4e", 0.4659, 0.1497, 0.5079], ["Cl", "4e", 0.0013, 0.7108, 0.6184], ["Cl", "4e", 0.1201, 0.6049, 0.9122], ["Cl", "4e", 0.3153, 0.6145, 0.4347], ["Cl", "4e", 0.4676, 0.6802, 0.6864]], "relaxed_in": "r²SCAN", "starting_structure": "a measured one from the Crystallography Open Database"}, "ground_state": {"method": "r²SCAN", "program": "dft", "energy_above_hull_meV_per_atom": 0, "magnetic_order": "none"}, "notes_on_the_results": {"notes": ["Every transition is moved up by 0.89 eV, which makes the least direct gap 2.66 eV, as in HSE06. That is also its band gap.", "The transition across r²SCAN's least direct gap, at Γ, is weak: its Kane energy 2|p|²/m is 0.02 eV, as a mean over polarisations. That is summed over the 3 transitions within about 0.03 eV of the lowest. The first transition at that point whose mean Kane energy is 1 eV or more lies 2.93 eV higher.", "The polarisations' onsets lie close together: their spread, from where one reaches 1 per μm to where all do, is 0.03 eV.", "Up to 10 eV, the mean ε₂, smoothed, has 5 peaks, of which the lowest in energy and the most prominent are 3.2 at 4.0 eV, 1.4 at 6.4 eV, 2.4 at 7.6 eV and 5.1 at 8.5 eV.", "The mean index rises by 0.1855 from 656 to 486 nm, for an Abbe number of 5.8, which doesn't count, since the crystal absorbs at or near those wavelengths.", "Sunlight (AM1.5G) offers 4.4 mA/cm² above the band gap of 2.66 eV, of which a film 500 nm thick on a mirror, with no reflection at its front, absorbs 4.3. With only the radiative loss of a perfect absorber with that gap, a film's efficiency would be 9.4%.", "Spin–orbit coupling, which is left out, narrows the least direct gap by 0.10 eV, and may move the onsets by as much.", "The remaining notes are on the crystal's structure and ground state.", "Its volume ends 6% larger than in the measured structure from which it began, which is beyond the usual error."]}, "run_times": {"this_property": ["HSE06 single point with band energies (32 atoms, 12 k-points, bands at 6 k-points): 44 s on 32 vCPUs (AMD EPYC).", "r²SCAN single point with independent-particle optics, 2 runs (32 atoms, 24 k-points): 25 s (1 k-point for the optics, 77 empty bands) and 9.3 min (172 empty bands) on 16 vCPUs (AMD EPYC).", "Together these used 3.0 vCPU-hours."]}}